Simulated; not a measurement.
{"formula": "CoFeRhO4", "space_group": "P4_122", "property": "electric field gradients and quadrupole couplings", "method": {"name": "r²SCAN+U (U = 2.3 eV on Co and 2.5 eV on Fe)", "program": "dft", "known_error": "In our tests on 74 crystals, none a known magnet or with a U, 83 quadrupole couplings lay typically 10% from the measured ones, but small ones can be far off, and in four salts with nearly degenerate d orbitals Fe's Mössbauer splittings were mostly 1.6 to 3 times too large."}, "notes": ["The gradients are for atoms at rest. Vzz is the tensor's principal value of largest size. A coupling is the size of eQVzz/h, for the isotope's tabulated quadrupole moment Q (Stone, IAEA, INDC(NDS)-0833, 2021). A site's number counts its element's sites in the structure's order.", "The gradients are those of the magnetic state, whose order, uneven filling of the orbitals or slight distortion can give a site a gradient or an asymmetry that the structure's symmetry forbids. Where it makes a site's atoms differ, the largest is given. An NQR line leaves out the hyperfine field of that order, which would split it.", "The remaining notes are on the crystal's structure and ground state.", "In our tests on oxides, the gap in r²SCAN with a U missed measured ones by 0.5 eV on average, and was about as often too wide as too narrow.", "r²SCAN+U can choose the wrong magnetic order, or give one to a crystal that really has none."], "caution": "Some of these results are doubtful; see the notes after them.", "structure": {"cell": {"a": 5.989, "c": 8.491}, "sites": [["Co", "4c", 0.2536, 0.2536, 0.375], ["Fe", "4a", 0, 0.2468, 0], ["Rh", "4b", 0.5, 0.244, 0], ["O", "8d", 0.013, 0.2462, 0.7609], ["O", "8d", 0.2487, 0.4761, 0.9906]], "relaxed_in": "r²SCAN+U (U = 2.3 eV on Co and 2.5 eV on Fe)", "starting_structure": "a calculated one from the Open Quantum Materials Database"}, "values": {"sites": {"Co": {"Vzz_1e21_V_per_m2": 1.01, "asymmetry": 0.69, "Vzz_axis": "at 38° to its shortest bond (to O)", "isotope": "59Co", "quadrupole_coupling_size_MHz": 10.3, "highest_NQR_line_MHz": 2.08}, "Fe": {"Vzz_1e21_V_per_m2": 0.34, "asymmetry": 0.99}, "Rh": {"Vzz_1e21_V_per_m2": -0.87, "asymmetry": 0.41}, "O1": {"Vzz_1e21_V_per_m2": 4.47, "asymmetry": 0.76, "isotope": "17O", "quadrupole_coupling_size_MHz": 2.77, "highest_NQR_line_MHz": 0.762}, "O2": {"Vzz_1e21_V_per_m2": -4.83, "asymmetry": 0.1, "isotope": "17O", "quadrupole_coupling_size_MHz": 2.99, "highest_NQR_line_MHz": 0.895}}}, "ground_state": {"method": "r²SCAN+U", "program": "dft", "energy_above_hull_meV_per_atom": 0, "magnetic_order": "ferrimagnetic"}, "notes_on_the_results": {"notes": ["By Löwdin's projections, Co's d orbitals hold 7.25 electrons, and dxy + dx²−y² − (dxz + dyz)/2 − dz² is +0.04, with z along the axis of Vzz. These counts move charge from anions to cations, so they compare only between sites with like neighbours, and to about 0.03 electron. A positive imbalance makes Vzz more positive, but uneven p orbitals, which aren't counted, often outweigh it.", "Where the asymmetry is near 1, Vzz's sign and axis say little.", "The remaining notes are on the crystal's structure and ground state.", "The electrons with a U may settle in several states, and this is the lowest that a search found in this cell."]}, "run_times": {"this_property": ["r²SCAN+U single point with electric field gradients (28 atoms, 150 k-points, spin-polarised): 1.9 min on 16 vCPUs (Intel Xeon).", "r²SCAN+U single point (28 atoms, 150 k-points, spin-polarised): 95 s on 16 vCPUs (AMD EPYC).", "Together these used 56 vCPU-minutes."]}}